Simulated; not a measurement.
{"formula": "MgZnO2", "space_group": "Pmc2_1", "property": "Seebeck coefficient against doping and temperature", "of": {"carriers": "electrons"}, "method": {"name": "Boltzmann equation at a constant relaxation time, on r²SCAN's bands with spin–orbit coupling", "program": "The DFT code and BoltzTraP2 26.3.1"}, "notes": ["BoltzTraP2 interpolated the bands from 181 k-points that symmetry leaves distinct, and misses further points near the edges by about 1 meV.", "Each mass is that of one parabolic band with as many electrons and the same conductivity or Seebeck coefficient.", "The values without an axis are for grains of all orientations side by side.", "While one sign of carrier conducts, the coefficient depends on how the relaxation time changes with energy, and not on its length. The second set of values has scattering in proportion to the density of states, which in doped crystals missed measurements by more, nearly always falling short, and sometimes had the wrong sign.", "The highest power factor is sought among the dopings of 10¹⁷ to 10²¹ per cm³ that give the coefficient the carriers' own sign, and leave the Fermi level within 0.5 eV of the gap.", "Doping only moves the Fermi level in the static crystal's bands, which is crude at 10²¹ per cm³. Phonon drag and polarons are left out, and whether the crystal can be so doped or so heated isn't calculated.", "The remaining notes are on the crystal's structure and ground state.", "The gap in r²SCAN is typically 20 to 30% too narrow, by our tests."], "caution": "Some of these results are doubtful; see the notes after them.", "structure": {"cell": {"a": 3.265, "b": 5.614, "c": 5.153}, "sites": [["Mg", "2a", 0, 0.1706, 0], ["Zn", "2b", 0.5, 0.3329, 0.5002], ["O", "2a", 0, 0.1638, 0.6163], ["O", "2b", 0.5, 0.3324, 0.1146]], "relaxed_in": "r²SCAN", "starting_structure": "an ordered model of a disordered alloy, made by putting other elements into a structure from the Materials Project or the Crystallography Open Database and relaxing it with the learned potential PET-OMat"}, "values": {"net_doping_per_cm3": [1e+18, 1e+19, 1e+20, 1e+21], "seebeck_coefficient_microvolt_per_K": {"300 K": [-341, -158, -44, null], "600 K": [-431, -239, -85, null], "900 K": [-485, -290, -120, null]}, "seebeck_coefficient_with_scattering_by_density_of_states_microvolt_per_K": {"300 K": [-291, -118, -25, null], "600 K": [-381, -192, -52, null], "900 K": [-433, -240, -78, null]}, "seebeck_coefficient_by_axis_microvolt_per_K": {"a": {"300 K": [-341, -158, -44, null], "600 K": [-431, -238, -84, null], "900 K": [-485, -290, -120, null]}, "b": {"300 K": [-341, -158, -44, null], "600 K": [-431, -239, -85, null], "900 K": [-486, -290, -120, null]}, "c": {"300 K": [-341, -158, -44, null], "600 K": [-431, -239, -85, null], "900 K": [-485, -290, -120, null]}}, "conductivity_over_relaxation_time_1e18_per_ohm_m_s": {"300 K": [0.091, 0.89, 8.1, null], "600 K": [0.087, 0.86, 8.0, null], "900 K": [0.084, 0.84, 7.8, null]}, "conductivity_over_relaxation_time_by_axis_1e18_per_ohm_m_s": {"a": {"300 K": [0.094, 0.92, 8.4, null], "600 K": [0.09, 0.89, 8.2, null], "900 K": [0.087, 0.86, 8.1, null]}, "b": {"300 K": [0.088, 0.87, 7.9, null], "600 K": [0.085, 0.84, 7.8, null], "900 K": [0.082, 0.81, 7.7, null]}, "c": {"300 K": [0.09, 0.89, 8.1, null], "600 K": [0.087, 0.86, 8.0, null], "900 K": [0.084, 0.83, 7.8, null]}}, "fermi_level_above_the_conduction_band_bottom_eV": {"300 K": [-0.04, 0.04, 0.24, null], "600 K": [-0.13, 0.0, 0.23, null], "900 K": [-0.24, -0.05, 0.21, null]}, "conductivity_mass_in_electron_masses": {"300 K": [0.31, 0.32, 0.35, null], "600 K": [0.32, 0.33, 0.35, null], "900 K": [0.33, 0.34, 0.36, null]}, "seebeck_mass_in_electron_masses": {"300 K": [0.3, 0.3, 0.32, null], "600 K": [0.31, 0.31, 0.32, null], "900 K": [0.31, 0.31, 0.32, null]}, "highest_power_factor_over_relaxation_time_1e10_W_per_m_K2_s": {"300 K": 2.3, "600 K": 6.3, "900 K": 11}, "doping_at_that_power_factor_per_cm3": {"300 K": 1e+19, "600 K": 4e+19, "900 K": 8e+19}, "seebeck_coefficient_at_that_power_factor_microvolt_per_K": {"300 K": -134, "600 K": -134, "900 K": -134}, "gap_of_these_bands_eV": 2.66}, "ground_state": {"method": "r²SCAN", "program": "dft", "energy_above_hull_meV_per_atom": 51, "magnetic_order": "none"}, "notes_on_the_results": {"notes": ["The bands have a gap of 2.66 eV, against a gap of 2.66 eV without spin–orbit coupling.", "Within 0.3 eV of their bottom, the conduction bands have minima at Γ (one valley).", "A null Seebeck coefficient at one doping is where the Fermi level would lie over 0.5 eV beyond the gap, which wasn't calculated."], "on_the_method": {"known_error": "In our only tests with gaps over 1 eV in r²SCAN, on three oxides and TiCoSb, whose gaps reach 2.2 eV, it fell short of all 14 measured coefficients, typically by a third."}}, "run_times": {"this_property": ["r²SCAN+SOC single point with band energies, 3 runs (8 atoms, 90 k-points): from 7 s (bands at 38 k-points) to 11 s (bands at 81 k-points) on 16 vCPUs (AMD EPYC), summing to 27 s.", "BoltzTraP2, band interpolation and Boltzmann transport (8 atoms, 16 bands, 181 irreducible k-points): 12 s on 4 vCPUs (Intel Xeon).", "BoltzTraP2, band interpolation and search for valleys (8 atoms, 16 bands, 181 irreducible k-points): 4 s on 4 vCPUs (Intel Xeon).", "Together these used 8.3 vCPU-minutes."]}}